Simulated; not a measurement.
{"formula": "Rb4MnBr6", "space_group": "R-3c", "property": "electric field gradients and quadrupole couplings", "method": {"name": "r²SCAN+U+rVV10 (U = 1.7 eV on Mn)", "program": "dft", "known_error": "In our tests on 74 crystals, none a known magnet or with a U, 83 quadrupole couplings lay typically 10% from the measured ones, but small ones can be far off, and in four salts with nearly degenerate d orbitals Fe's Mössbauer splittings were mostly 1.6 to 3 times too large."}, "notes": ["The gradients are for atoms at rest. Vzz is the tensor's principal value of largest size. A coupling is the size of eQVzz/h, for the isotope's tabulated quadrupole moment Q (Stone, IAEA, INDC(NDS)-0833, 2021). A site's number counts its element's sites in the structure's order.", "The gradients are those of the magnetic state, whose order, uneven filling of the orbitals or slight distortion can give a site a gradient or an asymmetry that the structure's symmetry forbids. Where it makes a site's atoms differ, the largest is given. An NQR line leaves out the hyperfine field of that order, which would split it.", "The remaining notes are on the crystal's structure and ground state.", "In our tests on five chlorides and bromides, the gap in r²SCAN with a U was up to 1.5 eV too narrow.", "r²SCAN+U+rVV10 can choose the wrong magnetic order, or give one to a crystal that really has none."], "caution": "The crystal's structure or ground state is in some doubt; see the notes after the results.", "structure": {"cell": {"a": 12.842, "c": 16.158}, "sites": [["Rb", "6a", 0, 0, 0.25], ["Rb", "18e", 0.3738, 0, 0.25], ["Mn", "6b", 0, 0, 0], ["Br", "36f", 0.028, 0.1865, 0.4024]], "relaxed_in": "r²SCAN+U+rVV10 (U = 1.7 eV on Mn)", "starting_structure": "a calculated one from the Materials Cloud three-dimensional crystals database, as copied in the data set Massive Atomic Diversity"}, "values": {"sites": {"Rb1": {"Vzz_1e21_V_per_m2": -5.46, "asymmetry": 0.0, "isotope": "87Rb", "quadrupole_coupling_size_MHz": 17.6, "highest_NQR_line_MHz": 8.81}, "Rb2": {"Vzz_1e21_V_per_m2": -2.8, "asymmetry": 0.07, "isotope": "87Rb", "quadrupole_coupling_size_MHz": 9.02, "highest_NQR_line_MHz": 4.52}, "Mn": {"Vzz_1e21_V_per_m2": -0.038, "asymmetry": 0.0, "isotope": "55Mn", "quadrupole_coupling_size_MHz": 0.302, "highest_NQR_line_MHz": 0.091}, "Br": {"Vzz_1e21_V_per_m2": 11.3, "asymmetry": 0.22, "Vzz_axis": "towards a neighbouring Mn", "isotope": "79Br", "quadrupole_coupling_size_MHz": 84.7, "highest_NQR_line_MHz": 42.7}}}, "ground_state": {"method": "r²SCAN+U+rVV10", "program": "dft", "energy_above_hull_meV_per_atom": 0, "magnetic_order": "antiferromagnetic", "kind_of_order_is_decided_in_this_method": false}, "notes_on_the_results": {"notes": ["By Löwdin's projections, Br's p orbital along the axis of Vzz holds 1.86 electrons, and the two across it 1.94 each on average. These counts move charge from anions to cations, so they compare only between sites with like neighbours, and to about 0.03 electron. In our tests an imbalance of under 0.2 electron followed the gradient poorly.", "The remaining notes are on the crystal's structure and ground state.", "The magnetic order is undecided, since the lowest states are too close to rank with confidence. The spins lie 7.9 Å or more apart and hardly couple, so they would be paramagnetic at all but the lowest temperatures.", "The gap depends on the order: in r²SCAN+U+rVV10 and on the same k-points, another state, with a net moment of 5.0 μB per formula unit, has a gap that is 0.18 eV narrower."]}, "run_times": {"this_property": ["r²SCAN+U+rVV10 single point with electric field gradients (22 atoms, 54 k-points, spin-polarised): 33 s on 16 vCPUs (AMD EPYC).", "r²SCAN+U+rVV10 single point (22 atoms, 54 k-points, spin-polarised): 41 s on 16 vCPUs (AMD EPYC).", "Together these used 20 vCPU-minutes."]}}